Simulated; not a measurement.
{"formula": "BaSrCu4V4O16", "space_group": "I-42d", "property": "magnetic ground state among collinear orders", "method": {"name": "r²SCAN", "program": "dft", "known_error": "On insulators without a U in our tests, it told rightly whether a magnet has a net moment or is an antiferromagnet in 124 of 135, missed measured ordered moments by 0.4 μB on average, and gave an order to 9 of 22 that really have none. Its competing phases and elements may have used any of our builds. Put on one zero, their energies agreed within 0.13 meV per atom in nine of ten, but about one magnetic run in fifty ended in another state."}, "notes": ["The moments are spins alone, and a site's is that within a sphere whose radius is about 0.4 of its atom's shortest bond.", "A label such as O2 counts that element's sites, in the structure's order."], "caution": "Some of these results are doubtful; see the notes after them.", "structure": {"cell": {"a": 12.767, "c": 8.033}, "sites": [["Ba", "4a", 0, 0, 0], ["Sr", "4b", 0, 0, 0.5], ["Cu", "16e", 0.1598, 0.1749, 0.7563], ["V", "8d", 0.0538, 0.25, 0.125], ["V", "8d", 0.5942, 0.25, 0.125], ["O", "16e", 0.0168, 0.6572, 0.5421], ["O", "16e", 0.0221, 0.6606, 0.0194], ["O", "16e", 0.13, 0.1803, 0.9893], ["O", "16e", 0.1729, 0.6819, 0.7692]], "relaxed_in": "r²SCAN", "starting_structure": "a calculated one from the Materials Project"}, "values": {"magnetic_order": "antiferromagnetic", "kind_of_order_is_decided_in_this_method": true, "net_moment_μB_per_formula_unit": 0.0, "site_moments_μB": {"Cu": [0.66, -0.66], "O2": [0.05, -0.05], "O3": [0.05, -0.05], "O4": [0.1, -0.1]}, "list_of_orders": [{"order": "spins opposed in none of the Cu–Cu pairs at 2.85 Å, all at 2.99 Å, half at 5.17 Å and none at 6.05 Å", "energy_meV_per_magnetic_atom": -24}, {"order": "the ground state's order (spins opposed in none of the Cu–Cu pairs at 2.85 Å, all at 2.99 Å, half at 5.17 Å and all at 6.05 Å)", "energy_meV_per_magnetic_atom": -24}, {"order": "spins opposed in half of the Cu–Cu pairs at 2.85 Å, all at 2.99 Å, half at 5.17 Å and half at 6.05 Å", "energy_meV_per_magnetic_atom": -22}, {"order": "spins opposed in all of the Cu–Cu pairs at 2.85 Å, all at 2.99 Å, none at 5.17 Å and none at 6.05 Å", "energy_meV_per_magnetic_atom": -19.9}, {"order": "parallel spins", "energy_meV_per_magnetic_atom": 0}]}, "ground_state": {"method": "r²SCAN", "program": "dft", "energy_above_hull_meV_per_atom": 8}, "notes_on_the_results": {"notes": ["By their coarse meshes of k-points, the list's energies can be several meV off.", "Spins are parallel out to 2.85 Å, and opposed in all of the Cu–Cu pairs at 2.99 Å.", "This is the lowest state found from 32 collinear starts. The list's distances and energies, per Cu, are from rougher runs with fewer k-points, on the structure relaxed from parallel spins. With the full k-points, and relaxed only where that promised a gain, this state lies 24 meV per Cu below parallel spins. Relaxing this order promised next to no gain, so its structure is the one to which the parallel start relaxed. The list leaves out further states, from −19.5 up.", "Without a U, the gap in r²SCAN of a compound with moments on an open d shell can be several times too narrow."]}}